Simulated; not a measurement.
{"formula": "FeNiRhGa", "space_group": "F-43m", "property": "optical response and colour of a metal", "method": {"name": "r²SCAN", "program": "dft", "known_error": "In our tests on 21 metals, its reflectance near 633 nm missed the measured one by 4 percentage points in the median, but by 19 to 28 in copper, TiN and AuAl₂, and in an earlier test by 38 in VN."}, "notes": ["The spectrum is that of independent particles, without local fields or spin–orbit coupling. The free electrons' damping isn't calculated, but taken as 0.1 eV. The transitions between bands are smeared by 0.1 eV, and their lifetimes, which would smooth peaks and dips, are left out.", "A reflectance is a flat surface's at normal incidence, and the colour is that of its mirror reflection in daylight. They and ε are means over polarisations. The film is free-standing and has that mean ε, and the sunlight is AM1.5G. The sphere is far smaller than the wavelength, and a value for a range is a mean over photon energy.", "These are the figures of the magnetic order that is given, and can change much with that order. The plasma energy and colour can be far off if the moments are false.", "The lowest plasmon is taken as the first energy at which ε₁ rises through zero with an ε₂ under 2, or under 5 if that zero is sharp. The strongest peak of energy loss can lie far higher. Over 8 eV ε₁ often grazes zero, so the plasmon can be many eV wide, and another zero could have counted. Its energy hasn't been tested against measurement.", "The remaining notes are on the crystal's structure and ground state.", "r²SCAN puts the magnetic metals Cr, Fe and Co too low in energy beside many of their compounds, so one that has been made can seem unstable, most of all where that element is among its competing phases.", "r²SCAN can give a metal moments that are too large, or that the real one lacks, and can choose the wrong order."], "structure": {"cell": {"a": 5.871}, "sites": [["Fe", "4a", 0, 0, 0], ["Ni", "4c", 0.25, 0.25, 0.25], ["Rh", "4d", 0.75, 0.75, 0.75], ["Ga", "4b", 0.5, 0.5, 0.5]], "relaxed_in": "r²SCAN", "starting_structure": "a calculated one from the Open Quantum Materials Database"}, "values": {"unscreened_plasma_energy_of_free_electrons_eV": 5.66, "lowest_plasmon_eV": 14.9, "interband_onset_eV": null, "reflectance_percent": {"450 nm": 57, "550 nm": 50, "633 nm": 50, "650 nm": 49}, "permittivity_at_633_nm": {"ε1": 9.1, "ε2": 21}, "interband_ε2": {"0.5 eV": 40, "0.75 eV": 16, "1 eV": 10, "1.25 eV": 8.1, "1.5 eV": 12, "2 eV": 22, "3 eV": 17, "5 eV": 7.0}, "colour_CIELAB": {"L*": 77, "a*": 1, "b*": -5, "C*": 5}, "sunlight_absorbed_by_an_opaque_piece_percent": 42, "daylight_through_a_10_nm_film_percent": 20, "absorption_of_a_small_sphere_in_water_um2_per_um3": {"400 to 700 nm": 12, "700 to 1350 nm": 8.2}, "mean_interband_ε2_from_800_to_2500_nm": 14}, "ground_state": {"method": "r²SCAN", "program": "dft", "energy_above_hull_meV_per_atom": 70, "magnetic_order": "ferromagnetic"}, "notes_on_the_results": {"notes": ["The mean ε₁ first rises through zero at 1.36 eV, but with an ε₂ of 11 that is too damped to count as a plasmon. The lowest zero that is sharp, or has little loss, is the plasmon at 14.90 eV.", "Up to 8 eV, the mean ε₂ of the transitions between bands has a local peak of 23 at 2.5 eV. It is already over 1 at 0.3 eV, the lowest energy that is looked at, so no onset is given. A clear window, in which it stays under 1 just above the plasmon, is looked for only where the plasmon lies under 5 eV.", "Between 0.5 and 5 eV, a small sphere of it in water absorbs with its most prominent peak at 1.28 eV, where its cross-section for each volume is 14 μm² per μm³ and ε is −3.5 + 10i. By 5 eV that cross-section has risen further, to 68. The sphere's plasmon needs ε₁ near −3.5 and a small ε₂."]}, "run_times": {"this_property": ["r²SCAN single point with independent-particle optics (4 atoms, 16×16×16 k-mesh, 68 bands, k·p interpolation between the k-points, spin-polarised): 3.0 min on 4 vCPUs (Intel Xeon)."]}}